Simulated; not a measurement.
{"formula": "Nb2Co3B2", "space_group": "C2/m", "property": "orbital make-up of the electronic states", "method": {"name": "r²SCAN, with Löwdin's projections of the states", "program": "our DFT code", "known_error": "In our tests on 61 crystals, our DFT code and VASP agreed within 0.05 eV on a centre and 1 point on a share nine times in ten, but another choice of orbitals often changes a share by 10 to 60% of itself, and typically moves a centre by 0.1 eV, or by 0.3 for an early metal's d and 0.7 for a metal's p."}, "notes": ["Our DFT code projects the states on free atoms' orbitals, made orthogonal by Löwdin's method, and our own script averages over energy, so counts and shares are approximate.", "A shell's centre is the mean energy of the middle 80% of its filled states, over all its element's atoms, and its marks are the means around their 10% and 90% points. Its count includes its share of the bonds, so a formally empty shell has one too.", "Energies are from the Fermi level, and states are counted down to −12 eV, or −17 for Nb 4d and B 2p. A shell may have gaps between its marks, so its centre is a mean and needn't be a level. Weight in a distant band can pull a mark far out, and the centre too.", "Densities of states are of both spins, and are converged to about 5%, except beside narrow peaks and in dips. Those at the Fermi level are averaged over about 0.1 eV, so beside a steep edge they take in its tail.", "The rest of the states lies in shells that aren't named, such as most elements' outer s, or in no orbital, as between the atoms. Most metals' empty p shells aren't projected on, so their neighbours' counts and shares take in part of that weight.", "The remaining notes are on the crystal's structure and ground state.", "r²SCAN puts the magnetic metals Cr, Fe and Co too low in energy beside many of their compounds, so one that has been made can seem unstable, most of all where that element is among its competing phases.", "r²SCAN can give a metal moments that are too large, or that the real one lacks, and can choose the wrong order."], "structure": {"cell": {"a": 8.649, "b": 3.119, "c": 6.219, "beta": 114.63}, "sites": [["Nb", "4i", 0.3591, 0, 0.2127], ["Co", "2a", 0, 0, 0], ["Co", "4i", 0.1286, 0, 0.4346], ["B", "4i", 0.3518, 0, 0.7912]], "relaxed_in": "r²SCAN", "starting_structure": "a calculated one from the Open Quantum Materials Database"}, "values": {"filled_shells": {"Nb 4d": {"electrons_per_atom": 4.2, "centre_eV": -3.08, "lower_mark_eV": -6.5, "upper_mark_eV": -0.9}, "Co 3d": {"electrons_per_atom": 7.7, "centre_eV": -2.62, "lower_mark_eV": -4.7, "upper_mark_eV": -0.8}, "B 2p": {"electrons_per_atom": 2.7, "centre_eV": -4.06, "lower_mark_eV": -6.4, "upper_mark_eV": -1.4}}, "states_at_the_fermi_level_per_eV_per_atom": 0.57, "mean_states_per_eV_per_atom_in_ranges_from_the_fermi_level": {"−1.5 to 0 eV": 0.79, "−0.3 to 0 eV": 0.48, "0 to 0.3 eV": 0.59, "0 to 1.5 eV": 0.69}, "shares_at_the_fermi_level_percent": {"Co 3d": 61, "Nb 4d": 26, "B 2p": 8, "the rest": 4}, "states_at_the_fermi_level_per_eV_per_atom_of_its_element": {"Nb 4d": 0.53, "Co 3d": 0.82, "B 2p": 0.17}}, "ground_state": {"method": "r²SCAN", "program": "our DFT code", "energy_above_hull_meV_per_atom": 68, "magnetic_order": "antiferromagnetic"}, "notes_on_the_results": {"notes": ["Within 1.5 eV of the Fermi level the density of states, per eV and atom and averaged over about 0.1 eV, is highest (1.16) at −0.95 eV. Within 1.5 eV of the Fermi level it is lowest (0.46) at −0.20 eV."]}, "run_times": {"this_property": ["Our DFT code, r²SCAN single point with density of states (14 atoms, 720 k-points, 3,872-point k-mesh for the density of states, spin-polarised): 2.2 min on 16 vCPUs (AMD EPYC)."]}}